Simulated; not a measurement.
{"formula": "TiRuP", "space_group": "P-62m", "property": "surface energy and work function", "of": {"face": "(1 0 -1 0)", "terminations": ["TiRuP, with Ru at 1.35 Å beneath it as cut", "Ru, with P at 0.44 Å beneath it as cut"]}, "method": {"name": "r²SCAN on a slab", "program": "dft", "known_error": "In our r²SCAN tests, work functions were 0.2 eV too low on average and up to 0.7 (37 faces of 16 crystals), and five elements' mean surface energies within 21% of measurement; compounds' are untested."}, "notes": ["The surface stress is rough: in our test on one face of a metal, it went from 0.8 to 1.9 N/m with the mesh and the thickness.", "The cut breaks 17.5 Ti–Ru (2.91 Å), 13.2 Ru–P (2.37 to 2.41 Å), 13.2 Ti–P (2.60 to 2.62 Å), 8.8 Ru–Ru (2.71 Å) and 8.8 Ti–Ti (3.24 Å) bonds per nm², for the two new faces together.", "The slab's two sides differ, so its energy and stress are their means, and any pair of numbers is in the order of the terminations.", "The slab is bare and stoichiometric. A learned potential (PET-OMat) chose its cut and starting positions, from which r²SCAN relaxed it, with its middle held. A reconstruction may have been missed, and no other thickness was tried.", "The remaining notes are on the crystal's structure and ground state.", "A real form can lie above another if it is made at high pressure or temperature. DFT can also misrank two forms, as r²SCAN puts rutile above anatase, and hcp Co above bcc."], "caution": "The crystal's structure or ground state is in some doubt; see the notes after the results.", "values": {"mean_surface_energy_J_per_m2": 2.24, "work_function_eV": [4.4, 4.13], "mean_tensile_surface_stress_averaged_over_directions_N_per_m": 4.1, "outer_atoms_move_out_from_slab_middle_A": [{"Ti": -0.15, "Ru": -0.13, "P": {"least": -0.04, "greatest": 0.2}}, {"Ru": -0.17}]}, "structure": {"cell": {"a": 6.223, "c": 3.663}, "sites": [["Ti", "3f", 0.4173, 0, 0], ["Ru", "3g", 0.7489, 0, 0.5], ["P", "1a", 0, 0, 0], ["P", "2d", "1/3", "2/3", 0.5]], "relaxed_in": "r²SCAN", "starting_structure": "a calculated one from the Materials Project", "slab": {"atoms": 54, "thickness_A": 16.2, "surface_cell": {"a": 7.22, "b": 7.22, "gamma": 61.0}}}, "ground_state": {"method": "r²SCAN", "program": "dft", "energy_above_hull_meV_per_atom": 12, "magnetic_order": "none"}, "notes_on_the_results": {"notes": ["Relaxing doubles the face's cell.", "The remaining notes are on the crystal's structure and ground state.", "The crystal lies 12 meV per atom above another structure of this formula, one built by analogy with a form of TiFeP, in space group Pnma."]}, "run_times": {"this_property": ["The learned potential PET-OMat, first guess at the structure, which DFT may not use (9 atoms): 7 s on 4 vCPUs (Intel Xeon).", "The learned potential PET-OMat, screening and relaxations of candidate slabs, 3 runs (at most 112 atoms): from 30 s (1 face) to 5.2 min (11 faces) on 16 vCPUs, summing to 6.7 min.", "r²SCAN relaxation in a fixed cell, 3 runs (cell with vacuum): from 25 s (27 atoms, 36 k-points, 6 steps) to 2.0 min (54 atoms, 25 k-points, 7 steps) on 16 vCPUs (AMD EPYC), summing to 3.7 min.", "r²SCAN single point, 4 runs: from 26 s (27 atoms, 81 k-points, cell with vacuum) to 89 s (54 atoms, 64 k-points, cell with vacuum) on 16 vCPUs (AMD EPYC), summing to 3.6 min.", "r²SCAN single point, 2 runs (9 atoms): 23 s (1,458 k-points) and 85 s (1,792 k-points) on 4 vCPUs (AMD EPYC).", "Together these used 3.8 vCPU-hours.", "These runs were for 3 cuts of its faces together."]}}